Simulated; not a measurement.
{"formula": "Ga8As7N", "space_group": "F-43m", "property": "core-level shift in X-ray photoemission", "of": {"line": "N 1s", "reference": "TiN, in space group 225"}, "method": {"name": "r²SCAN without spin–orbit coupling, with a core electron lifted to the Fermi level on one atom in a supercell of 64 atoms, and the valence electrons relaxed (ΔSCF). Our own script subtracts the reference crystal's result", "program": "VASP 6.6.1", "known_error": "In our tests on 43 lines of metals it missed the measured shifts by 0.3 eV on average, and Pd's and Pt's in intermetallics were about 0.6 too high."}, "notes": ["A positive shift is a higher binding energy than the reference's. The initial-state part is from the level's depth in the ground state, and the screening part is positive where the hole is screened less well than in the reference. Satellites, vibrations and surfaces are left out.", "The level's depth is from the crystal's own cell, and the screening part from two runs of the supercell with the same settings, with the hole and without. There the hole's atom is a species of its own, and the others may have softer PAW files.", "The reference was calculated at its measured structure."], "caution": "The crystal's structure or ground state is in some doubt; see the notes after the results.", "structure": {"cell": {"a": 11.057}, "sites": [["Ga", "16e", 0.1259, 0.1259, 0.1259], ["Ga", "16e", 0.6107, 0.6107, 0.6107], ["As", "4a", 0, 0, 0], ["As", "24g", 0.501, 0.25, 0.25], ["N", "4b", 0.5, 0.5, 0.5]], "relaxed_in": "r²SCAN", "starting_structure": "an ordered model of a disordered alloy, made by putting other elements into a structure from the Materials Project or the Crystallography Open Database and relaxing it with the learned potential PET-OMat"}, "values": {"binding_energy_from_the_fermi_level_eV": 397.01, "binding_energy_shift_eV": -0.16, "initial_state_part_eV": 0.23, "screening_part_eV": -0.39, "counted_from": "the Fermi level", "reference_counted_from": "the Fermi level"}, "ground_state": {"method": "r²SCAN", "program": "our DFT code", "energy_above_hull_meV_per_atom": 135, "magnetic_order": "none"}, "notes_on_the_results": {"notes": ["The remaining notes are on the crystal's structure and ground state.", "The ground state's bands, in r²SCAN, touch or overlap only slightly, and that functional can close a real gap."]}, "run_times": {"this_property": ["VASP, r²SCAN ground state with its core levels, 2 runs: 46 s (2 atoms, 22×22×22 k-mesh) and 4.3 min (16 atoms, 7×7×7 k-mesh) on 16 vCPUs (AMD EPYC).", "VASP, r²SCAN ΔSCF core-level binding energy from a ground state and a core-hole run, 2 runs: 3.6 min (64 atoms, 3×3×3 k-mesh) and 6.1 min (54 atoms, 4×4×4 k-mesh) on 16 vCPUs.", "Together these used 4.0 vCPU-hours.", "Its runs, timed or not, include those on its reference."]}}